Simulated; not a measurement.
{"material": "amorphous Hf₀.₅Ti₀.₅O₁.₇₁N₀.₁₉ on 4H-SiC", "family": "amorphous insulators on GaN and silicon carbide", "design": {"channel": "4H-SiC", "host": "Hf", "guest": "Ti", "share": 0.5, "nitrogen": 0.1}, "what": "one periodic stack of amorphous Hf₀.₅Ti₀.₅O₁.₇₁N₀.₁₉ and 4H-SiC(0001), with two interfaces", "formula": "Hf17Ti17C120H24N8O68Si120", "method": "Quenched from the melt with the learned potential PET-MAD, and partly relaxed in r²SCAN with the channel's inner planes held. The barriers use this stack's line-up, HSE06 edges for the channel, and dielectric-dependent PBE0 edges for the vibrating glass. The channel is two mirrored halves, whose backs are capped with hydrogen and face each other across a gap.", "check_against_measurements": {"summary": "Barriers for holes were compared with 18 photoemission values from three groups, mostly of simple oxides on GaN. A change of insulator within one group's values was 0.63 eV off, against 1.03 eV for predicting no change, but among the metal oxides alone it was hardly better than predicting no change. Barriers for electrons failed the same check (1.6 eV off, no better than no change), and oxynitrides, the interface's own dipole and the other properties are unchecked.", "properties": {"barrier for holes": {"bar": "missed, with an error in a change of 0.63 eV, where 0.5 was allowed and predicting no change gives 1.03", "least_change_taken_as_resolved": "0.65 eV"}}, "failed": {"barrier for electrons": "an error in a change of 1.63 eV, against a bar of 0.50 and 1.60 for predicting no change"}}, "known_limit": "Against 12 measured cases on GaN and SiC, ten of this method's conduction edges were within about 0.8 eV, as often high as low. MgO's was about 3 eV too low, and that of an oxide of Al and Ti 1.5 eV too high. So a change in the barrier for electrons between insulators was no better than predicting none.", "caveats": ["By our own rule, a cell is partly crystallised if its cations' strongest Bragg peak is over half a perfect crystal's. Glassy ones have 0.15 to 0.4 of it, and some lie between.", "The hybrid's gaps of these glasses can miss those of real films by about 2 eV either way. Silica's is 9.9 eV against a measured 8.9 (Afanas'ev and Stesmans, 2000), and MgO's barriers on GaN are 2.3 eV for holes and 0.1 for electrons, against a measured 1.2 and 2.8 (Supardan and colleagues, 2019)."], "against_photoemission": "This very pair wasn't compared. In the check's Al₂Hf₂O₇ on 4H-SiC, the insulator's conduction edge over the channel's valence edge is 0.24 eV below one group's measured value, and the barrier for holes is 1.01 eV above one group's measured value. In the check's HfO₂ on 4H-SiC, the insulator's conduction edge over the channel's valence edge is 0.23 eV above one group's measured value, and the barrier for holes is 0.57 eV above one group's measured value. Nitrogen moves the valence edge, and this design may miss by another amount.", "quench_ps": 14.1, "partly_crystallised": false, "strongest_bragg_peak_of_the_cations": 0.397, "barriers_ev": {"electrons": -0.313, "holes": 1.483}, "r2scan_gap_at_one_k_point_ev": 1.73, "largest_force_left_ev_angstrom": 0.05, "structure_from_learned_potential": {"lattice_angstrom": [[9.228, 5.328, 0.0], [-9.228, 5.328, 0.0], [0.0, 0.0, 43.339]], "sites_fractional": [["Si", 1.0, 0.5073, 0.631], ["Si", 0.1657, 0.8404, 0.6327], ["Si", 0.001, 0.0066, 0.6322], ["Si", 0.1661, 0.3398, 0.6305], ["Si", 0.3313, 0.674, 0.6334], ["Si", 0.334, 0.1757, 0.6317], ["Si", 0.4994, 0.5079, 0.634], ["Si", 0.6674, 0.847, 0.6341], ["Si", 0.5002, 0.0058, 0.6329], ["Si", 0.6622, 0.3365, 0.6325], ["Si", 0.8279, 0.6717, 0.6339], ["Si", 0.8339, 0.174, 0.632], ["C", 0.1661, 0.6738, 0.6177], ["C", 0.3339, 0.0067, 0.6183], ["C", 0.1669, 0.1726, 0.6172], ["C", 0.3338, 0.5074, 0.6184], ["C", 0.499, 0.839, 0.6184], ["C", 0.4994, 0.3416, 0.6176], ["C", 0.6642, 0.6755, 0.6193], ["C", 0.8346, 0.0073, 0.6181], ["C", 0.6661, 0.1709, 0.618], ["C", 0.8305, 0.5049, 0.6188], ["C", 0.9973, 0.8364, 0.6186], ["C", 0.9991, 0.339, 0.617], ["Si", 0.1668, 0.6681, 0.5743], ["Si", 0.3336, 0.001, 0.5745], ["Si", 0.1668, 0.1675, 0.574], ["Si", 0.334, 0.5016, 0.5746], ["Si", 0.4999, 0.8341, 0.5747], ["Si", 0.4999, 0.335, 0.5743], ["Si", 0.666, 0.6684, 0.5751], ["Si", 0.8333, 0.0009, 0.5745], ["Si", 0.6663, 0.167, 0.5744], ["Si", 0.8326, 0.501, 0.5747], ["Si", 0.9992, 0.8333, 0.5747], ["Si", 0.9995, 0.3338, 0.5738], ["C", 0.1667, 0.5, 0.5598], ["C", 0.3333, 0.8333, 0.5598], ["C", 0.1667, 1.0, 0.5598], ["C", 0.3333, 0.3333, 0.5598], ["C", 0.5, 0.6667, 0.5598], ["C", 0.5, 0.1667, 0.5598], ["C", 0.6667, 0.5, 0.5598], ["C", 0.8333, 0.8333, 0.5598], ["C", 0.6667, 1.0, 0.5598], ["C", 0.8333, 0.3333, 0.5598], ["C", 0.0, 0.6667, 0.5598], ["C", 0.0, 0.1667, 0.5598], ["Si", 0.1667, 0.5, 0.5161], ["Si", 0.3333, 0.8333, 0.5161], ["Si", 0.1667, 1.0, 0.5161], ["Si", 0.3333, 0.3333, 0.5161], ["Si", 0.5, 0.6667, 0.5161], ["Si", 0.5, 0.1667, 0.5161], ["Si", 0.6667, 0.5, 0.5161], ["Si", 0.8333, 0.8333, 0.5161], ["Si", 0.6667, 1.0, 0.5161], ["Si", 0.8333, 0.3333, 0.5161], ["Si", 0.0, 0.6667, 0.5161], ["Si", 0.0, 0.1667, 0.5161], ["C", 0.1667, 0.6667, 0.5016], ["C", 0.3333, 0.0, 0.5016], ["C", 0.1667, 0.1667, 0.5016], ["C", 0.3333, 0.5, 0.5016], ["C", 0.5, 0.8333, 0.5016], ["C", 0.5, 0.3333, 0.5016], ["C", 0.6667, 0.6667, 0.5016], ["C", 0.8333, 0.0, 0.5016], ["C", 0.6667, 0.1667, 0.5016], ["C", 0.8333, 0.5, 0.5016], ["C", 0.0, 0.8333, 0.5016], ["C", 0.0, 0.3333, 0.5016], ["Si", 0.1667, 0.6667, 0.458], ["Si", 0.3333, 0.0, 0.458], ["Si", 0.1667, 0.1667, 0.458], ["Si", 0.3333, 0.5, 0.458], ["Si", 0.5, 0.8333, 0.458], ["Si", 0.5, 0.3333, 0.458], ["Si", 0.6667, 0.6667, 0.458], ["Si", 0.8333, 0.0, 0.458], ["Si", 0.6667, 0.1667, 0.458], ["Si", 0.8333, 0.5, 0.458], ["Si", 0.0, 0.8333, 0.458], ["Si", 0.0, 0.3333, 0.458], ["C", 1.0, 0.5, 0.4436], ["C", 0.1667, 0.8333, 0.4436], ["C", 0.0, 0.0, 0.4436], ["C", 0.1667, 0.3333, 0.4436], ["C", 0.3333, 0.6667, 0.4436], ["C", 0.3333, 0.1667, 0.4436], ["C", 0.5, 0.5, 0.4436], ["C", 0.6667, 0.8333, 0.4436], ["C", 0.5, 1.0, 0.4436], ["C", 0.6667, 0.3333, 0.4436], ["C", 0.8333, 0.6667, 0.4436], ["C", 0.8333, 0.1667, 0.4436], ["Si", 1.0, 0.5, 0.3999], ["Si", 0.1667, 0.8333, 0.3999], ["Si", 0.0, 0.0, 0.3999], ["Si", 0.1667, 0.3333, 0.3999], ["Si", 0.3333, 0.6667, 0.3999], ["Si", 0.3333, 0.1667, 0.3999], ["Si", 0.5, 0.5, 0.3999], ["Si", 0.6667, 0.8333, 0.3999], ["Si", 0.5, 1.0, 0.3999], ["Si", 0.6667, 0.3333, 0.3999], ["Si", 0.8333, 0.6667, 0.3999], ["Si", 0.8333, 0.1667, 0.3999], ["C", 0.1667, 0.6667, 0.3854], ["C", 0.3333, 0.0, 0.3854], ["C", 0.1667, 0.1667, 0.3854], ["C", 0.3333, 0.5, 0.3854], ["C", 0.5, 0.8333, 0.3854], ["C", 0.5, 0.3333, 0.3854], ["C", 0.6667, 0.6667, 0.3854], ["C", 0.8333, 0.0, 0.3854], ["C", 0.6667, 0.1667, 0.3854], ["C", 0.8333, 0.5, 0.3854], ["C", 0.0, 0.8333, 0.3854], ["C", 0.0, 0.3333, 0.3854], ["H", 0.1667, 0.6667, 0.3607], ["H", 0.3333, 0.0, 0.3607], ["H", 0.1667, 0.1667, 0.3607], ["H", 0.3333, 0.5, 0.3607], ["H", 0.5, 0.8333, 0.3607], ["H", 0.5, 0.3333, 0.3607], ["H", 0.6667, 0.6667, 0.3607], ["H", 0.8333, 0.0, 0.3607], ["H", 0.6667, 0.1667, 0.3607], ["H", 0.8333, 0.5, 0.3607], ["H", 0.0, 0.8333, 0.3607], ["H", 0.0, 0.3333, 0.3607], ["Si", 0.9995, 0.4991, 0.0002], ["Si", 0.1704, 0.832, 0.9982], ["Si", 0.0054, 0.0052, 0.9992], ["Si", 0.1657, 0.3322, 0.0009], ["Si", 0.3331, 0.6663, 0.0011], ["Si", 0.3364, 0.1704, 0.9984], ["Si", 0.4977, 0.5015, 0.9998], ["Si", 0.6721, 0.8366, 0.9977], ["Si", 0.502, 0.0012, 0.0], ["Si", 0.6666, 0.3345, 0.9988], ["Si", 0.8374, 0.667, 0.9984], ["Si", 0.8318, 0.1654, 0.9998], ["C", 0.1674, 0.667, 0.0147], ["C", 0.3343, 0.0007, 0.013], ["C", 0.1697, 0.1678, 0.0145], ["C", 0.3325, 0.5005, 0.0149], ["C", 0.5029, 0.8339, 0.0134], ["C", 0.5008, 0.3359, 0.0141], ["C", 0.6688, 0.6681, 0.0124], ["C", 0.8364, 0.0011, 0.0139], ["C", 0.6668, 0.1674, 0.0142], ["C", 0.8332, 0.5002, 0.0142], ["C", 0.0041, 0.8358, 0.0126], ["C", 0.9983, 0.3318, 0.0142], ["Si", 0.1666, 0.667, 0.0582], ["Si", 0.3332, 0.0001, 0.0575], ["Si", 0.1672, 0.1666, 0.058], ["Si", 0.3332, 0.5, 0.0584], ["Si", 0.501, 0.8336, 0.0577], ["Si", 0.5001, 0.3339, 0.0577], ["Si", 0.6673, 0.667, 0.0572], ["Si", 0.8339, 0.0001, 0.0577], ["Si", 0.6667, 0.167, 0.0579], ["Si", 0.8329, 0.5, 0.0577], ["Si", 0.001, 0.8338, 0.0573], ["Si", 0.9993, 0.3328, 0.058], ["C", 0.1667, 0.5, 0.0725], ["C", 0.3333, 0.8333, 0.0725], ["C", 0.1667, 1.0, 0.0725], ["C", 0.3333, 0.3333, 0.0725], ["C", 0.5, 0.6667, 0.0725], ["C", 0.5, 0.1667, 0.0725], ["C", 0.6667, 0.5, 0.0725], ["C", 0.8333, 0.8333, 0.0725], ["C", 0.6667, 1.0, 0.0725], ["C", 0.8333, 0.3333, 0.0725], ["C", 0.0, 0.6667, 0.0725], ["C", 0.0, 0.1667, 0.0725], ["Si", 0.1667, 0.5, 0.1162], ["Si", 0.3333, 0.8333, 0.1162], ["Si", 0.1667, 1.0, 0.1162], ["Si", 0.3333, 0.3333, 0.1162], ["Si", 0.5, 0.6667, 0.1162], ["Si", 0.5, 0.1667, 0.1162], ["Si", 0.6667, 0.5, 0.1162], ["Si", 0.8333, 0.8333, 0.1162], ["Si", 0.6667, 1.0, 0.1162], ["Si", 0.8333, 0.3333, 0.1162], ["Si", 0.0, 0.6667, 0.1162], ["Si", 0.0, 0.1667, 0.1162], ["C", 0.1667, 0.6667, 0.1307], ["C", 0.3333, 0.0, 0.1307], ["C", 0.1667, 0.1667, 0.1307], ["C", 0.3333, 0.5, 0.1307], ["C", 0.5, 0.8333, 0.1307], ["C", 0.5, 0.3333, 0.1307], ["C", 0.6667, 0.6667, 0.1307], ["C", 0.8333, 0.0, 0.1307], ["C", 0.6667, 0.1667, 0.1307], ["C", 0.8333, 0.5, 0.1307], ["C", 0.0, 0.8333, 0.1307], ["C", 0.0, 0.3333, 0.1307], ["Si", 0.1667, 0.6667, 0.1743], ["Si", 0.3333, 0.0, 0.1743], ["Si", 0.1667, 0.1667, 0.1743], ["Si", 0.3333, 0.5, 0.1743], ["Si", 0.5, 0.8333, 0.1743], ["Si", 0.5, 0.3333, 0.1743], ["Si", 0.6667, 0.6667, 0.1743], ["Si", 0.8333, 0.0, 0.1743], ["Si", 0.6667, 0.1667, 0.1743], ["Si", 0.8333, 0.5, 0.1743], ["Si", 0.0, 0.8333, 0.1743], ["Si", 0.0, 0.3333, 0.1743], ["C", 1.0, 0.5, 0.1887], ["C", 0.1667, 0.8333, 0.1887], ["C", 0.0, 0.0, 0.1887], ["C", 0.1667, 0.3333, 0.1887], ["C", 0.3333, 0.6667, 0.1887], ["C", 0.3333, 0.1667, 0.1887], ["C", 0.5, 0.5, 0.1887], ["C", 0.6667, 0.8333, 0.1887], ["C", 0.5, 1.0, 0.1887], ["C", 0.6667, 0.3333, 0.1887], ["C", 0.8333, 0.6667, 0.1887], ["C", 0.8333, 0.1667, 0.1887], ["Si", 1.0, 0.5, 0.2324], ["Si", 0.1667, 0.8333, 0.2324], ["Si", 0.0, 0.0, 0.2324], ["Si", 0.1667, 0.3333, 0.2324], ["Si", 0.3333, 0.6667, 0.2324], ["Si", 0.3333, 0.1667, 0.2324], ["Si", 0.5, 0.5, 0.2324], ["Si", 0.6667, 0.8333, 0.2324], ["Si", 0.5, 1.0, 0.2324], ["Si", 0.6667, 0.3333, 0.2324], ["Si", 0.8333, 0.6667, 0.2324], ["Si", 0.8333, 0.1667, 0.2324], ["C", 0.1667, 0.6667, 0.2469], ["C", 0.3333, 0.0, 0.2469], ["C", 0.1667, 0.1667, 0.2469], ["C", 0.3333, 0.5, 0.2469], ["C", 0.5, 0.8333, 0.2469], ["C", 0.5, 0.3333, 0.2469], ["C", 0.6667, 0.6667, 0.2469], ["C", 0.8333, 0.0, 0.2469], ["C", 0.6667, 0.1667, 0.2469], ["C", 0.8333, 0.5, 0.2469], ["C", 0.0, 0.8333, 0.2469], ["C", 0.0, 0.3333, 0.2469], ["H", 0.1667, 0.6667, 0.2716], ["H", 0.3333, 0.0, 0.2716], ["H", 0.1667, 0.1667, 0.2716], ["H", 0.3333, 0.5, 0.2716], ["H", 0.5, 0.8333, 0.2716], ["H", 0.5, 0.3333, 0.2716], ["H", 0.6667, 0.6667, 0.2716], ["H", 0.8333, 0.0, 0.2716], ["H", 0.6667, 0.1667, 0.2716], ["H", 0.8333, 0.5, 0.2716], ["H", 0.0, 0.8333, 0.2716], ["H", 0.0, 0.3333, 0.2716], ["O", 0.9593, 0.6026, 0.7923], ["Ti", 0.7346, 0.0302, 0.8644], ["O", 0.8401, 0.1875, 0.6706], ["Ti", 0.4246, 0.0945, 0.8779], ["O", 0.3547, 0.2721, 0.7859], ["Hf", 0.3145, 0.3867, 0.7038], ["O", 0.1794, 0.7448, 0.903], ["O", 0.34, 0.024, 0.7146], ["N", 0.6561, 0.3257, 0.9594], ["O", 0.015, 0.5518, 0.8551], ["O", 0.8235, 0.0671, 0.7283], ["O", 0.806, 0.2935, 0.7813], ["Ti", 0.4771, 0.4338, 0.7678], ["O", 0.4658, 0.5751, 0.7918], ["O", 0.3343, 0.1853, 0.6698], ["O", 0.1644, 0.1422, 0.8349], ["Ti", 0.754, 0.5368, 0.8792], ["Ti", 0.4993, 0.2053, 0.6997], ["O", 0.4974, 0.9862, 0.9038], ["O", 0.6296, 0.1719, 0.7208], ["O", 0.3314, 0.6639, 0.9623], ["O", 0.6627, 0.4701, 0.7821], ["N", 0.3357, 0.1791, 0.9587], ["O", 0.2135, 0.9498, 0.7873], ["O", 0.7357, 0.864, 0.8926], ["O", 0.1227, 0.391, 0.7919], ["O", 0.7306, 0.4239, 0.8388], ["O", 0.4198, 0.5181, 0.8521], ["Hf", 0.9679, 0.3693, 0.879], ["O", 0.1216, 0.4596, 0.9096], ["O", 0.4939, 0.5072, 0.6723], ["N", 0.5376, 0.3751, 0.7249], ["O", 0.8945, 0.3661, 0.7251], ["O", 0.2861, 0.7063, 0.8391], ["Hf", 0.9773, 0.284, 0.7593], ["O", 0.8054, 0.6668, 0.6713], ["O", 0.0135, 0.0241, 0.9606], ["O", 0.4791, 0.4995, 0.9614], ["O", 0.8172, 0.1521, 0.9612], ["O", 0.3656, 0.7458, 0.7845], ["Hf", 0.8358, 0.9128, 0.7583], ["Ti", 0.0309, 0.1939, 0.8246], ["O", 0.6756, 0.8868, 0.6714], ["O", 0.1242, 0.376, 0.7232], ["N", 0.5141, 0.1212, 0.7998], ["O", 0.0069, 0.5031, 0.6689], ["Ti", 0.4946, 0.7305, 0.7598], ["O", 0.5703, 0.2543, 0.9013], ["Ti", 0.8087, 0.6064, 0.8095], ["Ti", 0.297, 0.3169, 0.8633], ["Ti", 0.5598, 0.6773, 0.8802], ["O", 0.5028, 0.9962, 0.9612], ["O", 0.8576, 0.6706, 0.9608], ["Ti", 0.6913, 0.5946, 0.7067], ["O", 0.007, 0.9011, 0.7354], ["O", 0.8811, 0.0115, 0.843], ["O", 0.9066, 0.7132, 0.8973], ["Hf", 0.6594, 0.1679, 0.9318], ["O", 0.7583, 0.6781, 0.848], ["N", 0.811, 0.1493, 0.9009], ["N", 0.602, 0.5385, 0.8988], ["O", 0.5045, 0.0089, 0.6713], ["Hf", 0.9308, 0.8773, 0.8681], ["O", 0.0022, 0.5059, 0.9629], ["O", 0.179, 0.8158, 0.9595], ["O", 0.5047, 0.8576, 0.7236], ["O", 0.1654, 0.7357, 0.7332], ["Hf", 0.7252, 0.3703, 0.7463], ["O", 0.1611, 0.3474, 0.6684], ["Hf", 0.1486, 0.0144, 0.7015], ["O", 0.324, 0.6855, 0.6708], ["O", 0.6482, 0.8747, 0.7791], ["Hf", 0.3563, 0.8242, 0.9308], ["Hf", 0.2877, 0.5391, 0.819], ["O", 0.1657, 0.3339, 0.9633], ["Ti", 0.6968, 0.2513, 0.8198], ["N", 0.3006, 0.3136, 0.9074], ["Hf", 0.8438, 0.0024, 0.9315], ["Ti", 0.9925, 0.3558, 0.6914], ["Ti", 0.6685, 0.0092, 0.7017], ["Hf", 0.4594, 0.9037, 0.8207], ["O", 0.0113, 0.0274, 0.903], ["O", 0.0468, 0.8185, 0.8427], ["O", 0.6401, 0.3229, 0.6696], ["Ti", 0.1953, 0.1241, 0.9287], ["O", 0.4112, 0.5345, 0.737], ["O", 0.2661, 0.0374, 0.9013], ["O", 0.5736, 0.842, 0.848], ["O", 0.8606, 0.2306, 0.8391], ["O", 0.4269, 0.6833, 0.9071], ["O", 0.3266, 0.9536, 0.8453], ["Hf", 0.5133, 0.3622, 0.9339], ["Ti", 0.3388, 0.1125, 0.8098], ["O", 0.8216, 0.5711, 0.7282], ["O", 0.174, 0.8538, 0.6706], ["Hf", 0.9864, 0.6374, 0.933], ["O", 0.867, 0.7776, 0.7866], ["N", 0.1435, 0.3592, 0.8509], ["Ti", 0.1453, 0.7372, 0.8595], ["O", 0.2207, 0.1979, 0.7227], ["O", 0.6049, 0.0948, 0.85], ["O", 0.6901, 0.736, 0.7311], ["O", 0.6908, 0.8537, 0.9599], ["Hf", 0.0626, 0.7834, 0.7653], ["O", 0.4162, 0.2317, 0.8506], ["Hf", 0.3159, 0.8259, 0.7018], ["O", 0.9607, 0.1105, 0.782], ["O", 0.0154, 0.0137, 0.6693], ["O", 0.8539, 0.4556, 0.904], ["Hf", 0.286, 0.4815, 0.9324]]}, "structure_after_r2scan": {"lattice_angstrom": [[9.228, 5.328, 0.0], [-9.228, 5.328, 0.0], [0.0, 0.0, 43.339]], "sites_fractional": [["Si", 0.9993, 0.5025, 0.6315], ["Si", 0.1645, 0.8345, 0.6327], ["Si", 0.0, 0.0012, 0.6327], ["Si", 0.1653, 0.335, 0.63], ["Si", 0.3307, 0.6683, 0.633], ["Si", 0.3324, 0.1707, 0.632], ["Si", 0.4987, 0.5016, 0.6341], ["Si", 0.6662, 0.8403, 0.6337], ["Si", 0.4993, 1.0, 0.6328], ["Si", 0.6617, 0.3311, 0.6326], ["Si", 0.8274, 0.6662, 0.6339], ["Si", 0.8327, 0.1682, 0.6321], ["C", 0.1653, 0.6689, 0.6178], ["C", 0.3328, 0.0023, 0.6187], ["C", 0.1657, 0.1678, 0.6174], ["C", 0.3336, 0.5026, 0.6184], ["C", 0.4983, 0.8342, 0.6183], ["C", 0.4987, 0.3362, 0.6179], ["C", 0.6636, 0.6702, 0.6195], ["C", 0.834, 0.0024, 0.6184], ["C", 0.6654, 0.1663, 0.6181], ["C", 0.8301, 0.5002, 0.619], ["C", 0.9966, 0.832, 0.6188], ["C", 0.998, 0.3346, 0.6172], ["Si", 0.1664, 0.6672, 0.5743], ["Si", 0.3334, 0.0004, 0.5746], ["Si", 0.1666, 0.1666, 0.574], ["Si", 0.3341, 0.5009, 0.5745], ["Si", 0.4998, 0.8333, 0.5746], ["Si", 0.4996, 0.334, 0.5744], ["Si", 0.6658, 0.6674, 0.5751], ["Si", 0.8334, 0.0002, 0.5745], ["Si", 0.6663, 0.1663, 0.5744], ["Si", 0.8326, 0.5001, 0.5747], ["Si", 0.999, 0.8325, 0.5748], ["Si", 0.9992, 0.3332, 0.5738], ["C", 0.1667, 0.5, 0.5598], ["C", 0.3333, 0.8333, 0.5598], ["C", 0.1667, 1.0, 0.5598], ["C", 0.3333, 0.3333, 0.5598], ["C", 0.5, 0.6667, 0.5598], ["C", 0.5, 0.1667, 0.5598], ["C", 0.6667, 0.5, 0.5598], ["C", 0.8333, 0.8333, 0.5598], ["C", 0.6667, 1.0, 0.5598], ["C", 0.8333, 0.3333, 0.5598], ["C", 0.0, 0.6667, 0.5598], ["C", 0.0, 0.1667, 0.5598], ["Si", 0.1667, 0.5, 0.5161], ["Si", 0.3333, 0.8333, 0.5161], ["Si", 0.1667, 1.0, 0.5161], ["Si", 0.3333, 0.3333, 0.5161], ["Si", 0.5, 0.6667, 0.5161], ["Si", 0.5, 0.1667, 0.5161], ["Si", 0.6667, 0.5, 0.5161], ["Si", 0.8333, 0.8333, 0.5161], ["Si", 0.6667, 1.0, 0.5161], ["Si", 0.8333, 0.3333, 0.5161], ["Si", 0.0, 0.6667, 0.5161], ["Si", 0.0, 0.1667, 0.5161], ["C", 0.1667, 0.6667, 0.5016], ["C", 0.3333, 0.0, 0.5016], ["C", 0.1667, 0.1667, 0.5016], ["C", 0.3333, 0.5, 0.5016], ["C", 0.5, 0.8333, 0.5016], ["C", 0.5, 0.3333, 0.5016], ["C", 0.6667, 0.6667, 0.5016], ["C", 0.8333, 0.0, 0.5016], ["C", 0.6667, 0.1667, 0.5016], ["C", 0.8333, 0.5, 0.5016], ["C", 0.0, 0.8333, 0.5016], ["C", 0.0, 0.3333, 0.5016], ["Si", 0.1667, 0.6667, 0.458], ["Si", 0.3333, 0.0, 0.458], ["Si", 0.1667, 0.1667, 0.458], ["Si", 0.3333, 0.5, 0.458], ["Si", 0.5, 0.8333, 0.458], ["Si", 0.5, 0.3333, 0.458], ["Si", 0.6667, 0.6667, 0.458], ["Si", 0.8333, 0.0, 0.458], ["Si", 0.6667, 0.1667, 0.458], ["Si", 0.8333, 0.5, 0.458], ["Si", 0.0, 0.8333, 0.458], ["Si", 0.0, 0.3333, 0.458], ["C", 1.0, 0.5, 0.4436], ["C", 0.1667, 0.8333, 0.4436], ["C", 0.0, 0.0, 0.4436], ["C", 0.1667, 0.3333, 0.4436], ["C", 0.3333, 0.6667, 0.4436], ["C", 0.3333, 0.1667, 0.4436], ["C", 0.5, 0.5, 0.4436], ["C", 0.6667, 0.8333, 0.4436], ["C", 0.5, 1.0, 0.4436], ["C", 0.6667, 0.3333, 0.4436], ["C", 0.8333, 0.6667, 0.4436], ["C", 0.8333, 0.1667, 0.4436], ["Si", 1.0, 0.5, 0.3999], ["Si", 0.1667, 0.8333, 0.3999], ["Si", 0.0, 0.0, 0.3999], ["Si", 0.1667, 0.3333, 0.3999], ["Si", 0.3333, 0.6667, 0.3999], ["Si", 0.3333, 0.1667, 0.3999], ["Si", 0.5, 0.5, 0.3999], ["Si", 0.6667, 0.8333, 0.3999], ["Si", 0.5, 1.0, 0.3999], ["Si", 0.6667, 0.3333, 0.3999], ["Si", 0.8333, 0.6667, 0.3999], ["Si", 0.8333, 0.1667, 0.3999], ["C", 0.1667, 0.6667, 0.3854], ["C", 0.3333, 0.0, 0.3854], ["C", 0.1667, 0.1667, 0.3854], ["C", 0.3333, 0.5, 0.3854], ["C", 0.5, 0.8333, 0.3854], ["C", 0.5, 0.3333, 0.3854], ["C", 0.6667, 0.6667, 0.3854], ["C", 0.8333, 0.0, 0.3854], ["C", 0.6667, 0.1667, 0.3854], ["C", 0.8333, 0.5, 0.3854], ["C", 0.0, 0.8333, 0.3854], ["C", 0.0, 0.3333, 0.3854], ["H", 0.1667, 0.6667, 0.3607], ["H", 0.3333, 0.0, 0.3607], ["H", 0.1667, 0.1667, 0.3607], ["H", 0.3333, 0.5, 0.3607], ["H", 0.5, 0.8333, 0.3607], ["H", 0.5, 0.3333, 0.3607], ["H", 0.6667, 0.6667, 0.3607], ["H", 0.8333, 0.0, 0.3607], ["H", 0.6667, 0.1667, 0.3607], ["H", 0.8333, 0.5, 0.3607], ["H", 0.0, 0.8333, 0.3607], ["H", 0.0, 0.3333, 0.3607], ["Si", 0.9993, 0.4943, 0.0011], ["Si", 0.1671, 0.8288, 0.9992], ["Si", 0.0051, 0.0029, 0.9999], ["Si", 0.1661, 0.331, 0.0014], ["Si", 0.3331, 0.6651, 0.9995], ["Si", 0.3342, 0.1654, 0.9998], ["Si", 0.4974, 0.4971, 0.9994], ["Si", 0.6716, 0.8327, 0.9982], ["Si", 0.5018, 0.0001, 0.0003], ["Si", 0.6665, 0.3303, 0.9988], ["Si", 0.8378, 0.6637, 0.9986], ["Si", 0.8321, 0.1615, 0.9997], ["C", 0.1671, 0.6641, 0.0144], ["C", 0.3331, 0.9969, 0.0138], ["C", 0.1689, 0.1661, 0.0151], ["C", 0.3339, 0.5004, 0.0145], ["C", 0.5024, 0.8317, 0.0131], ["C", 0.5007, 0.3327, 0.0142], ["C", 0.6682, 0.6641, 0.0123], ["C", 0.8357, 0.9979, 0.0142], ["C", 0.6678, 0.1649, 0.0144], ["C", 0.8333, 0.4971, 0.0144], ["C", 0.0024, 0.8333, 0.0133], ["C", 0.998, 0.3281, 0.0148], ["Si", 0.1669, 0.6664, 0.058], ["Si", 0.3329, 0.9993, 0.0578], ["Si", 0.167, 0.1664, 0.0582], ["Si", 0.3336, 0.5004, 0.0581], ["Si", 0.5006, 0.8329, 0.0575], ["Si", 0.5002, 0.3334, 0.0577], ["Si", 0.667, 0.666, 0.0571], ["Si", 0.8337, 0.9996, 0.0578], ["Si", 0.667, 0.1666, 0.0579], ["Si", 0.8327, 0.4993, 0.0578], ["Si", 0.0005, 0.8333, 0.0575], ["Si", 0.9989, 0.3319, 0.0582], ["C", 0.1667, 0.5, 0.0725], ["C", 0.3333, 0.8333, 0.0725], ["C", 0.1667, 1.0, 0.0725], ["C", 0.3333, 0.3333, 0.0725], ["C", 0.5, 0.6667, 0.0725], ["C", 0.5, 0.1667, 0.0725], ["C", 0.6667, 0.5, 0.0725], ["C", 0.8333, 0.8333, 0.0725], ["C", 0.6667, 1.0, 0.0725], ["C", 0.8333, 0.3333, 0.0725], ["C", 0.0, 0.6667, 0.0725], ["C", 0.0, 0.1667, 0.0725], ["Si", 0.1667, 0.5, 0.1162], ["Si", 0.3333, 0.8333, 0.1162], ["Si", 0.1667, 1.0, 0.1162], ["Si", 0.3333, 0.3333, 0.1162], ["Si", 0.5, 0.6667, 0.1162], ["Si", 0.5, 0.1667, 0.1162], ["Si", 0.6667, 0.5, 0.1162], ["Si", 0.8333, 0.8333, 0.1162], ["Si", 0.6667, 1.0, 0.1162], ["Si", 0.8333, 0.3333, 0.1162], ["Si", 0.0, 0.6667, 0.1162], ["Si", 0.0, 0.1667, 0.1162], ["C", 0.1667, 0.6667, 0.1307], ["C", 0.3333, 0.0, 0.1307], ["C", 0.1667, 0.1667, 0.1307], ["C", 0.3333, 0.5, 0.1307], ["C", 0.5, 0.8333, 0.1307], ["C", 0.5, 0.3333, 0.1307], ["C", 0.6667, 0.6667, 0.1307], ["C", 0.8333, 0.0, 0.1307], ["C", 0.6667, 0.1667, 0.1307], ["C", 0.8333, 0.5, 0.1307], ["C", 0.0, 0.8333, 0.1307], ["C", 0.0, 0.3333, 0.1307], ["Si", 0.1667, 0.6667, 0.1743], ["Si", 0.3333, 0.0, 0.1743], ["Si", 0.1667, 0.1667, 0.1743], ["Si", 0.3333, 0.5, 0.1743], ["Si", 0.5, 0.8333, 0.1743], ["Si", 0.5, 0.3333, 0.1743], ["Si", 0.6667, 0.6667, 0.1743], ["Si", 0.8333, 0.0, 0.1743], ["Si", 0.6667, 0.1667, 0.1743], ["Si", 0.8333, 0.5, 0.1743], ["Si", 0.0, 0.8333, 0.1743], ["Si", 0.0, 0.3333, 0.1743], ["C", 1.0, 0.5, 0.1887], ["C", 0.1667, 0.8333, 0.1887], ["C", 0.0, 0.0, 0.1887], ["C", 0.1667, 0.3333, 0.1887], ["C", 0.3333, 0.6667, 0.1887], ["C", 0.3333, 0.1667, 0.1887], ["C", 0.5, 0.5, 0.1887], ["C", 0.6667, 0.8333, 0.1887], ["C", 0.5, 1.0, 0.1887], ["C", 0.6667, 0.3333, 0.1887], ["C", 0.8333, 0.6667, 0.1887], ["C", 0.8333, 0.1667, 0.1887], ["Si", 1.0, 0.5, 0.2324], ["Si", 0.1667, 0.8333, 0.2324], ["Si", 0.0, 0.0, 0.2324], ["Si", 0.1667, 0.3333, 0.2324], ["Si", 0.3333, 0.6667, 0.2324], ["Si", 0.3333, 0.1667, 0.2324], ["Si", 0.5, 0.5, 0.2324], ["Si", 0.6667, 0.8333, 0.2324], ["Si", 0.5, 1.0, 0.2324], ["Si", 0.6667, 0.3333, 0.2324], ["Si", 0.8333, 0.6667, 0.2324], ["Si", 0.8333, 0.1667, 0.2324], ["C", 0.1667, 0.6667, 0.2469], ["C", 0.3333, 0.0, 0.2469], ["C", 0.1667, 0.1667, 0.2469], ["C", 0.3333, 0.5, 0.2469], ["C", 0.5, 0.8333, 0.2469], ["C", 0.5, 0.3333, 0.2469], ["C", 0.6667, 0.6667, 0.2469], ["C", 0.8333, 0.0, 0.2469], ["C", 0.6667, 0.1667, 0.2469], ["C", 0.8333, 0.5, 0.2469], ["C", 0.0, 0.8333, 0.2469], ["C", 0.0, 0.3333, 0.2469], ["H", 0.1667, 0.6667, 0.2716], ["H", 0.3333, 0.0, 0.2716], ["H", 0.1667, 0.1667, 0.2716], ["H", 0.3333, 0.5, 0.2716], ["H", 0.5, 0.8333, 0.2716], ["H", 0.5, 0.3333, 0.2716], ["H", 0.6667, 0.6667, 0.2716], ["H", 0.8333, 0.0, 0.2716], ["H", 0.6667, 0.1667, 0.2716], ["H", 0.8333, 0.5, 0.2716], ["H", 0.0, 0.8333, 0.2716], ["H", 0.0, 0.3333, 0.2716], ["O", 0.9525, 0.5703, 0.7925], ["Ti", 0.7365, 0.9979, 0.8644], ["O", 0.839, 0.1767, 0.6709], ["Ti", 0.4384, 0.065, 0.8776], ["O", 0.3541, 0.2327, 0.785], ["Hf", 0.3061, 0.3575, 0.7024], ["O", 0.1738, 0.7111, 0.9047], ["O", 0.3364, 0.0078, 0.7148], ["N", 0.6556, 0.3175, 0.9594], ["O", 0.0032, 0.5193, 0.8565], ["O", 0.8167, 0.0384, 0.7289], ["O", 0.8001, 0.2581, 0.7799], ["Ti", 0.4681, 0.3958, 0.766], ["O", 0.4624, 0.5386, 0.7903], ["O", 0.3306, 0.1774, 0.6707], ["O", 0.1673, 0.1132, 0.8326], ["Ti", 0.7404, 0.4823, 0.879], ["Ti", 0.4972, 0.1833, 0.6985], ["O", 0.5223, 0.974, 0.9056], ["O", 0.6283, 0.1499, 0.7203], ["O", 0.3309, 0.6664, 0.9603], ["O", 0.6519, 0.4297, 0.7814], ["N", 0.3294, 0.166, 0.9602], ["O", 0.2037, 0.9051, 0.7892], ["O", 0.7345, 0.8318, 0.893], ["O", 0.1168, 0.3464, 0.791], ["O", 0.72, 0.3768, 0.8378], ["O", 0.4151, 0.4794, 0.8498], ["Hf", 0.9704, 0.3361, 0.8774], ["O", 0.12, 0.4292, 0.9081], ["O", 0.4939, 0.4941, 0.6726], ["N", 0.532, 0.3479, 0.7242], ["O", 0.8956, 0.3451, 0.7255], ["O", 0.2784, 0.6619, 0.8388], ["Hf", 0.9699, 0.2455, 0.7577], ["O", 0.8057, 0.6569, 0.6716], ["O", 0.0155, 0.0193, 0.9614], ["O", 0.4784, 0.4862, 0.9609], ["O", 0.8187, 0.143, 0.9613], ["O", 0.3573, 0.7031, 0.7845], ["Hf", 0.8258, 0.8779, 0.758], ["Ti", 0.0279, 0.1565, 0.8232], ["O", 0.6722, 0.8724, 0.6714], ["O", 0.1183, 0.3498, 0.7226], ["N", 0.5057, 0.0783, 0.801], ["O", 0.0052, 0.4954, 0.6695], ["Ti", 0.4869, 0.6951, 0.7581], ["O", 0.5709, 0.2399, 0.9005], ["Ti", 0.7958, 0.5672, 0.8083], ["Ti", 0.2941, 0.2849, 0.8627], ["Ti", 0.5572, 0.6452, 0.8783], ["O", 0.501, 0.0008, 0.962], ["O", 0.8609, 0.6633, 0.9611], ["Ti", 0.6847, 0.5678, 0.7049], ["O", 0.0015, 0.8735, 0.7358], ["O", 0.8862, 0.9772, 0.8444], ["O", 0.8904, 0.6602, 0.897], ["Hf", 0.6867, 0.1778, 0.9299], ["O", 0.7582, 0.6346, 0.847], ["N", 0.8234, 0.1213, 0.8999], ["N", 0.5995, 0.506, 0.8976], ["O", 0.502, 0.9989, 0.6714], ["Hf", 0.9207, 0.8324, 0.8693], ["O", 0.0007, 0.4909, 0.9636], ["O", 0.1697, 0.8133, 0.9604], ["O", 0.5007, 0.8383, 0.7236], ["O", 0.1637, 0.7123, 0.7329], ["Hf", 0.724, 0.3443, 0.7452], ["O", 0.1595, 0.3377, 0.6681], ["Hf", 0.1407, 0.9928, 0.7018], ["O", 0.3234, 0.675, 0.6705], ["O", 0.6375, 0.8378, 0.779], ["Hf", 0.3499, 0.8443, 0.9323], ["Hf", 0.2825, 0.4999, 0.817], ["O", 0.1683, 0.3363, 0.9642], ["Ti", 0.6938, 0.2108, 0.8185], ["N", 0.2918, 0.2793, 0.9072], ["Hf", 0.8447, 0.9766, 0.9312], ["Ti", 0.9926, 0.3446, 0.6907], ["Ti", 0.6638, 0.99, 0.7017], ["Hf", 0.4537, 0.8615, 0.8205], ["O", 0.0125, 0.9736, 0.9051], ["O", 0.0596, 0.7989, 0.8467], ["O", 0.64, 0.3139, 0.6699], ["Ti", 0.199, 0.0935, 0.9288], ["O", 0.4006, 0.5019, 0.7362], ["O", 0.2947, 0.9987, 0.9084], ["O", 0.5746, 0.8078, 0.8471], ["O", 0.855, 0.1893, 0.8378], ["O", 0.4307, 0.6464, 0.9039], ["O", 0.3307, 0.9094, 0.8488], ["Hf", 0.5075, 0.3431, 0.9341], ["Ti", 0.3308, 0.0748, 0.8094], ["O", 0.8151, 0.5458, 0.7278], ["O", 0.1715, 0.8421, 0.6709], ["Hf", 0.9821, 0.6165, 0.9337], ["O", 0.8549, 0.7403, 0.7863], ["N", 0.1379, 0.3223, 0.8502], ["Ti", 0.1465, 0.7025, 0.861], ["O", 0.2098, 0.1733, 0.724], ["O", 0.6042, 0.0614, 0.851], ["O", 0.6779, 0.7034, 0.7306], ["O", 0.6911, 0.8443, 0.9605], ["Hf", 0.0526, 0.7489, 0.7646], ["O", 0.406, 0.1872, 0.8515], ["Hf", 0.3131, 0.8101, 0.7015], ["O", 0.9493, 0.0708, 0.7818], ["O", 0.0131, 0.0041, 0.67], ["O", 0.8433, 0.401, 0.9066], ["Hf", 0.2867, 0.4721, 0.9319]]}, "definitions": "The barrier for holes is the channel's valence edge less the insulator's, and that for electrons is the insulator's conduction edge less the channel's. By our own rule, the glass's valence edge passes over one filled level for every 20 anions, which in oxides usually puts it 0.2 to 0.7 eV under the highest, and with nitrogen can put it further. Its conduction edge passes over up to as many empty levels that are spread over fewer than ten atoms.", "run_times": ["r²SCAN and HSE06 on the channel's crystal (8 atoms): 8 s on 16 vCPUs (Intel Xeon).", "melt, quench and vibrations of the glass with PET-MAD, 6 runs (99 atoms): 1,106 to 1,254 s each on 4 vCPUs (Intel Xeon).", "r²SCAN relaxation of the glass in the DFT code, 6 runs (99 atoms): 275 to 883 s each on 16 vCPUs (AMD EPYC, Intel Xeon).", "levels of the glass in the DFT code, once with HSE06 and twice with dielectric-dependent PBE0, 6 runs (99 atoms): 352 to 771 s each on 16 vCPUs (AMD EPYC).", "melt and quench of the insulator on the channel with PET-MAD, 10 runs (278 atoms): 705 to 2,109 s each on 16 vCPUs (AMD EPYC, Intel Xeon).", "r²SCAN relaxation of the stack in the DFT code, 10 runs (374 atoms): 266 to 608 s each on 16 vCPUs (AMD EPYC)."]}